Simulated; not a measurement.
{"formula": "Ac2O2S", "space_group": "P-3m1", "property": "relaxed structure and formation energy", "method": {"name": "r²SCAN", "program": "dft", "known_error": "On oxides and halides in our tests, it missed measured formation enthalpies by 0.07 eV per atom and volumes by 1% on average."}, "notes": ["A learned potential took the relaxation's first steps, and DFT finished it. No distortion of lower symmetry was looked for, except any that an order of spins or orbitals brings, so the crystal may be unstable against one.", "The values with spin–orbit coupling rest on a further run, with no atom moved. All the others leave it out.", "The hull is built from a list of measured and predicted phases of these elements, in the same method. Most of those were relaxed by a learned potential and then loosely by DFT, which in a few left the potential's cell as it was.", "The formation energy is relative to fcc Ac, O₂ molecules and orthorhombic S₈.", "Our list of phases has no other structure of this formula, so none was compared.", "Actinium has no stable isotope, so this crystal is radioactive.", "The gap in r²SCAN is typically 20 to 30% too narrow, by our tests."], "values": {"formation_energy_eV_per_atom": -3.413, "energy_above_hull_meV_per_atom": 0, "cohesive_energy_eV_per_atom": 6.55, "band_gap_eV": 3.45, "gap_is_direct": false, "least_direct_gap_eV": 3.56, "density_g_per_cm3": 7.77, "volume_Å3_per_atom": 22.14, "magnetic_order": "none", "formation_energy_with_spin_orbit_eV_per_atom": -3.408, "band_gap_with_spin_orbit_eV": 3.36, "least_direct_gap_with_spin_orbit_eV": 3.5, "dimensions_of_bonding": 3, "is_polar": false, "nearest_neighbours_Å": {"Ac–O": 2.5, "Ac–S": 3.16}, "neighbours": {"Ac": "4 O (1 at 2.50 and 3 at 2.52 Å) and 3 S at 3.16 Å", "O": "4 Ac (1 at 2.50 and 3 at 2.52 Å)", "S": "6 Ac at 3.16 Å"}, "lowest_mixture_of_other_formulas": [{"formula": "Ac2O3", "space_group": "P-3m1", "share_of_atoms": 0.5, "formation_energy_eV_per_atom": -3.6, "structure_is_from": "the Materials Project"}, {"formula": "Ac2OS2", "space_group": "P2_1/c", "share_of_atoms": 0.5, "formation_energy_eV_per_atom": -2.991, "structure_is_by_analogy": true}], "energy_above_that_mixture_meV_per_atom": -117}, "structure": {"cell": {"a": 4.212, "c": 7.204}, "sites": [["Ac", "2d", "1/3", "2/3", 0.2795], ["O", "2d", "1/3", "2/3", 0.627], ["S", "1a", 0, 0, 0]], "relaxed_in": "r²SCAN", "before_relaxation": {"source": "a calculated one from the Alexandria database", "space_group": "P-3m1", "cell": {"a": 4.217, "c": 7.214}, "sites": [["Ac", "2d", "1/3", "2/3", 0.2792], ["O", "2d", "1/3", "2/3", 0.6278], ["S", "1a", 0, 0, 0]]}}, "notes_on_the_results": {"notes": ["Through its 4 O and 3 S, Ac shares edges with 12 Ac, and corners with 3 Ac.", "The relaxed crystal is itself among the listed phases, one built by analogy with a form of La₂O₂S.", "No moments survive from a start with parallel spins.", "The band gap is indirect, from A to Γ. The least direct gap lies at Γ."]}, "run_times": {"relaxation_and_ground_state": ["The learned potential PET-MAD, first guess at the structure, which DFT may not use (5 atoms): 13 s on 4 vCPUs (Intel Xeon).", "r²SCAN single point, 3 runs (5 atoms): from 4 s (75 k-points) to 12 s (144 k-points, spin-polarised) on 4 vCPUs, summing to 23 s.", "r²SCAN relaxation (5 atoms, 144 k-points, 6 steps): 21 s on 4 vCPUs (AMD EPYC).", "r²SCAN single point with band energies, 2 runs (5 atoms, 144 k-points): 9 s (bands at 70 k-points) and 9 s (bands at 6 k-points) on 4 vCPUs.", "r²SCAN+SOC single point with band energies (5 atoms, 75 k-points, bands at 9 k-points): 31 s on 4 vCPUs (Intel Xeon).", "Together these used 7.1 vCPU-minutes."]}}